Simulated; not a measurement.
{"formula": "ZnAs2", "space_group": "P2_1/c", "property": "an insulator's gap by self-consistent GW, with excitons in the screening", "method": {"name": "QSGW with the vertex, starting from the crystal as relaxed in r²SCAN", "program": "Our DFT code; VASP 6.6.1", "in_general": "Quasiparticle self-consistent GW, with a vertex that adds the attraction between electrons and holes to its screening, and so removes most of plain QSGW's excess. A like method missed measured gaps by 0.3 eV on average over 101 crystals (Großmann and colleagues, 2025). Spin–orbit coupling and phonons, which both narrow gaps, are left out. Our DFT code calculates the first step and VASP the further cycles. Our own scripts extrapolate the first step in plane waves and k-points, add the cycles' change, corrected for their coarse mesh, and interpolate onto denser bands."}, "values": {"band_gap_by_QSGW_with_the_vertex_in_eV": null, "least_direct_gap_by_QSGW_with_the_vertex_in_eV": null}, "structure": {"cell": {"a": 9.274, "b": 7.69, "c": 8.015, "beta": 102.48}, "sites": [["Zn", "4e", 0.0817, 0.2493, 0.3946], ["Zn", "4e", 0.3888, 0.6002, 0.2232], ["As", "4e", 0.067, 0.7442, 0.8924], ["As", "4e", 0.2377, 0.5127, 0.4329], ["As", "4e", 0.2434, 0.5082, 0.9364], ["As", "4e", 0.3852, 0.5759, 0.7194]], "relaxed_in": "r²SCAN", "starting_structure": "a measured one from the Crystallography Open Database"}, "notes_on_the_results": {"notes": ["QSGW with the vertex: no result. With the vertex the cycles or their screening don't settle, or the gap closes, on 2 k-points. It counts as no value, but in a run on 2 k-points, with no correction, the gap in successive cycles was 1.24, 1.07, 1.25, 1.00, 1.31, 0.90 eV.", "Plain QSGW, by VASP on top of our DFT code's G₀W₀ and without spin–orbit coupling or phonons, does give a gap. Between the two edge states HSE06 gives a gap of 0.92 eV, one step of GW from it gives 1.18 and QSGW gives 1.22. The last figure's numerical error is about ±0.12 eV."]}, "run_times": {"this_calculation": ["Our DFT code, G₀W₀@HSE06 quasiparticle energies with their ground state (24 atoms, 6 k-points, 1,435 bands, 100 eV screening cutoff): 83 s on 16 vCPUs (AMD EPYC).", "Our DFT code, G₀W₀@HSE06 quasiparticle energies with their ground state (24 atoms, 12 k-points, 1,435 bands, 100 eV screening cutoff): 84 s on 60 vCPUs (Intel Xeon).", "Our DFT code, G₀W₀@r²SCAN quasiparticle energies with their ground state, 2 runs (24 atoms, 1 k-point): 16 s (1,435 bands, 100 eV screening cutoff) and 31 s (1,563 bands, 105 eV screening cutoff) on 4 vCPUs (AMD EPYC).", "Our DFT code, G₀W₀@r²SCAN quasiparticle energies with their ground state (24 atoms, 1 k-point, 2,886 bands, 165 eV screening cutoff): 38 s on 16 vCPUs (AMD EPYC).", "Our DFT code, G₀W₀@r²SCAN quasiparticle energies with their ground state (24 atoms, 1 k-point, 5,513 bands, 260 eV screening cutoff): 1.9 min on 60 vCPUs (AMD EPYC).", "Our DFT code, r²SCAN single point with band energies (24 atoms, 40 k-points, bands at 6 k-points): 16 s on 16 vCPUs (AMD EPYC)."]}}